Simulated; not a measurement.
{"film": "amorphous In–Ga–Zn oxide (In:Ga:Zn = 1:2:1)", "defect": "an oxygen vacancy", "method": "Plane-wave PAW DFT in VASP 6.6.1, with the potentials In_d, Ga_d_GW, Zn, O and H, at 450 eV, in a periodic amorphous cell of about 72 metal atoms, made self-consistent at the one k-point (¼, ¼, ¼). Each run begins with a rough one in PBEsol, which in a charged cell gives a BRMIX warning, as it starts from neutral atoms. Every run is a single point at a structure that r²SCAN relaxed in our DFT code, in a cell that a learned potential had quenched. A defect's structure is a minimum from a search about one site. It needn't be the lowest there, nor its charge the stable one. The cell has one defect for about 100 O, and a uniform background cancels any charge. Its O are matched to the perfect film's by the least movement, which also names any vacant site, and a distance from the defect is from the nearest of that site and its H. r²SCAN and LAK are meta-GGAs, and HSE06 is a screened hybrid. A quadrupole coupling, as NMR sees it, is C_Q = eQV_zz/h, where V_zz is the largest principal value in size of the electric field gradient at the nucleus, with the atoms at rest and no spin. η is that tensor's asymmetry, from 0 to 1, and near 1 the sign of C_Q means little. Q is 2.85783 for ²H, −25.58 for ¹⁷O, 772 for ¹¹⁵In, 107 for ⁷¹Ga and 122 for ⁶⁷Zn, in mb (Pyykkö, Mol. Phys. 116, 1328, 2018), the last good to 8%. The cores are frozen, so their polarisation is left out. The atoms described are any H, any hydroxyl's O, the nearest metal to any H on metal and, where electrons are trapped, the nearby metal or pair of metals whose spheres gain most s electrons in r²SCAN. Beside an H, those must also match the metals that hold the electrons in our DFT code. If that leaves no O or no metal, the most changed one is added, which is that within 4 Å whose 1s level the defect moves most, up or down. In, Ga and Zn count as bonded to O within 2.65, 2.35 and 2.5 Å, and to H within 2.45, 2.2 and 2.25, and H to O within 1.3.", "film's_making": "The film is modelled by 8 cubic, periodic and stoichiometric cells of 171 atoms, with no surface and no hydrogen of their own. A learned potential cooled each from a melt, at 10 K/ps from 1,900 to 700 K, at no pressure. r²SCAN relaxed the cells to zero pressure, though a cube keeps a shear stress of about 1 GPa, and aged them: it put a vacancy (neutral, and +2) or a proton at each O, or a hydride beside each metal atom, relaxed, undid that and relaxed again, and kept any form that was over 0.04 eV lower with no O–O or metal–metal bond. A wider search can still find lower ones. A sputtered or ALD film isn't made so, and its structure may differ.", "known_errors": "Against PySCF's r²SCAN with all electrons in 11 small molecules, the gradients at In, Ga and Zn were on average 10 to 12% too small with the usual potentials, and 2 to 4% with semicore ones, which free the next s and p shells. With either they were about 4% too small at O, and 3% too large at H. In four cells of amorphous InGaZnO₄, semicore potentials raised In's by 10%, Ga's by 9% and Zn's by 4%. No value here is corrected for that. In five defects' cells with the usual potentials, a cutoff of 600 eV or four k-points moved an element's in r²SCAN by under 1% on average. No larger cell was tried, and no second code has repeated a film.", "lab_check": "Against seven measured couplings of Zn, Ga and O in crystalline oxides and hydroxides, r²SCAN's median miss was 20%, which misses our bar of 15%, LAK's 20% and HSE06's 18%. r²SCAN's were 20 to 26% too small at three Ga, 43% at the one Zn, and up to 17% too large at three O. With semicore potentials, which we tried afterwards, its median miss was 18%. We found none at In or H, or in a film.", "series": "Quadrupole couplings: oxygen vacancies in amorphous In–Ga–Zn oxide (In:Ga:Zn = 1:2:1)", "cell": {"name": "cell 6, site 110", "atoms_with_no_defect": "In18 Ga36 Zn18 O99", "side_Å": 13.02, "film's_density_g/cm³": 5.66}, "charge": "+2", "metals_about_the_vacant_site_in_the_perfect_film": "InGaZn", "atoms_within_4_Å_of_the_defect_or_described_below,_by_their_numbers_in_this_cell,_xyz_in_Å": "the vacant site: 0.00 0.00 0.00; O 146: -1.38 0.18 -0.75; Ga 41: -0.99 -1.64 -0.17; Zn 61: 0.48 1.29 -1.57; O 111: 0.44 -2.37 -1.14; O 81: 0.73 2.64 -0.23; O 116: -0.90 -2.17 1.55; O 93: 2.74 -1.12 0.56; In 5: 2.25 0.55 1.95; O 131: 2.36 0.63 -1.82; O 82: -1.34 1.62 2.25; In 11: -2.66 1.43 0.62; In 1: -1.57 -0.59 2.93; O 94: 0.68 -0.08 3.31; Ga 42: -2.73 -0.57 -1.94; Ga 30: 2.29 -2.40 -0.73; Zn 67: -0.18 3.09 1.41; O 153: -2.48 -2.20 -1.05; O 79: -0.35 1.21 -3.29; O 168: -3.20 -0.36 1.57; Zn 56: 3.87 0.26 -0.68; O 127: 1.41 2.53 2.68", "about_this_form": ["This form is a minimum in r²SCAN, but not in HSE06. Relaxing it in HSE06 in our DFT code led to another structure, with a move of 1.2 Å and a formation energy about 0.6 eV lower. All values here, HSE06's included, are at r²SCAN's structure.", "A wider search in r²SCAN has since found a lower form at this site and charge.", "The film doesn't go back once this defect is undone, so its changes include a lasting rearrangement."], "nuclei": [{"nucleus": "¹⁷O of atom 146", "is": "the most changed O within 4 Å", "neighbours_(and_how_many_O_each_metal_has)": "Ga at 1.95 Å (4 O), Ga at 1.95 Å (4 O), In at 2.25 Å (5 O), Zn at 2.32 Å (4 O)", "from_the_defect_Å": 1.58, "in_the_perfect_film": "Ga at 1.82 Å (4 O), Zn at 1.97 Å (4 O), In at 2.05 Å (5 O)", "moved_from_there_Å": 1.37, "in_the_perfect_film_in_r²SCAN": {"C_Q_MHz": 4.98, "η": 0.57}, "C_Q_MHz": {"r²SCAN": 3.27, "LAK": 3.23, "HSE06": 3.34}, "η": {"r²SCAN": 0.96, "LAK": 0.97, "HSE06": 0.94}}, {"nucleus": "¹¹⁵In of atom 5", "is": "the most changed metal within 4 Å", "neighbours": "O at 2.08, 2.16, 2.17, 2.23 and 2.27 Å; nearest metal Ga at 2.93 Å", "from_the_defect_Å": 3.03, "in_the_perfect_film": "O at 2.06, 2.07, 2.13, 2.22 and 2.39 Å; nearest metal Zn at 2.96 Å", "moved_from_there_Å": 1.53, "in_the_perfect_film_in_r²SCAN": {"C_Q_MHz": -323, "η": 0.18}, "C_Q_MHz": {"r²SCAN": 304, "LAK": 298, "HSE06": 322}, "η": {"r²SCAN": 0.62, "LAK": 0.63, "HSE06": 0.61}}], "other_atoms_within_4_Å": {"columns": "the atom (and its neighbours), its distance from the defect in Å, C_Q in MHz in the perfect film in r²SCAN, the same here in r²SCAN, LAK and HSE06, and η here in r²SCAN", "rows": ["Ga 41 (4 O) 1.93 14.4 -19.0 -19.0 -19.9 0.81", "Zn 61 (4 O) 2.09 24.7 33.9 34.5 34.4 0.66", "O 111 (Ga3) 2.66 6.32 6.40 6.00 6.62 0.16", "O 81 (InZn2, was In2Zn2) 2.75 -1.94 5.03 4.68 5.26 0.14", "O 116 (InGa2) 2.82 5.80 5.84 5.51 6.02 0.50", "O 93 (InGa2Zn) 3.01 2.50 -2.77 -2.57 -2.96 0.93", "O 131 (GaZn2, was InGaZn) 3.05 4.75 4.25 4.06 4.39 0.39", "O 82 (In2Zn2) 3.08 1.69 -1.57 -1.49 1.64 0.97", "In 11 (5 O) 3.08 -162 -188 -185 -202 0.96", "In 1 (6 O) 3.38 199 258 253 271 0.07", "O 94 (In2Ga2, was InGa2) 3.38 -3.80 3.12 2.97 3.22 0.34", "Ga 42 (4 O) 3.40 21.0 20.4 20.3 21.2 0.88", "Ga 30 (4 O) 3.40 14.5 -9.7 -9.7 -10.2 0.46", "Zn 67 (5 O) 3.41 8.4 -11.2 -11.5 -11.7 0.65", "O 153 (Ga3) 3.48 5.73 4.61 4.33 4.78 0.25", "O 79 (GaZn2) 3.53 5.15 5.41 5.00 5.59 0.57", "O 168 (In2Zn) 3.58 5.77 5.73 5.34 5.93 0.30", "Zn 56 (4 O) 3.94 -32.8 25.2 25.8 25.7 0.73", "O 127 (In2GaZn, was InGaZn) 3.95 3.79 3.47 3.34 3.63 0.52"]}, "run_times": ["r²SCAN ground state, with core levels and field gradients, in VASP, 2 runs (170 to 171 atoms): 1,031 to 1,251 s each on 16 vCPUs (AMD EPYC, Intel Xeon).", "LAK ground state, with core levels and field gradients, in VASP (170 atoms): 1,384 s on 16 vCPUs (AMD EPYC).", "HSE06 ground state, with core levels and field gradients, in VASP (170 atoms): 2,958 s on 16 vCPUs (AMD EPYC)."]}